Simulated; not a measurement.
{"series": "Crystals of Fe with 3 ligands bound by 1 C, 1 ligand bound by 4 C", "what_changes": "the ligands, or the crystal's form", "about": "These values are gathered from the members' own records, and the series may have further members that aren't given here. A pair of members is compared in the methods that have both. The methods disagree on it if two put it in opposite orders, each by more than any stated margin, and it's otherwise too close to tell if one is within that margin. Signs are counted likewise. A percentage is null where the mean size is within the margin. Agreement between methods doesn't show that they're right.", "quantities": [{"quantity": "the static energy of sublimation, in kJ/mol", "methods_and_checks": ["Plane-wave PAW DFT in VASP 6.6.1, at 520 eV, without spin–orbit coupling. rev-vdW-DF2 relaxed the crystal, with its cell and in its starting symmetry unless a mode at Γ proved clearly unstable, and the free molecule. r²SCAN-D4, r²SCAN+rVV10 and, in all but the dearest crystals, PBE0-D4 are single points on those structures. The compound is taken to stay this crystal and to evaporate whole: melting, other crystal forms, the loss of a ligand and decomposition weren't calculated, so a value doesn't show that it can be sublimed. In a check against measurements, rev-vdW-DF2 met our marks for enthalpies and temperatures, but missed our mark for changes between like compounds. They're mostly halides, carbonyls, cyclopentadienyls and β-diketonates, with no amide or alkoxide. Some vibrations, single points and gases' shapes were redone after its first scores. On 69 measured crystals the enthalpy's mean error was 13% in rev-vdW-DF2, 13% in r²SCAN-D4, 19% in r²SCAN+rVV10 and 11% in PBE0-D4, with biases of +8%, +3%, +17% and +3%. Part of that is the measurements', as two of one compound differ by 13% on average, in the 39 that have several. In rev-vdW-DF2 the change between 92 like pairs was off by 14 kJ/mol (81% of its mean size), with the right sign in 40 of the 53 changes of 10 kJ/mol or more. On 29, the kelvins at which a measured pressure is reached were off by 8%, 12%, 8% and 12%, in that order of methods, and the pressures by a mean 1.0, 1.6, 1.0 and 1.7 powers of ten. For the 16 metal-organics, hypothetical packings included, log10 of the calculated pressure over the measured one averaged +1.2, +1.9, +0.1 and +2.4, and 9 M(acac)3's entropies of sublimation were 12 to 20% too high, which r²SCAN+rVV10's high enthalpies offset. Hypothetical packings were off by 24% in 25 enthalpies and 15% in 6 temperatures, in rev-vdW-DF2. The worst temperature, ZrBr4's, was off by -44%."], "members": [{"member": "Fe(C4H6)(CO)3 (C4H6 is C=CC=C) in Pnma, COD 2227821", "rev-vdW-DF2": 72.8, "r²SCAN-D4": 68.8, "r²SCAN+rVV10": 79.2, "PBE0-D4": 63.8}, {"member": "Fe(C6H6O)(CO)3 (C6H6O is C=c1ccoc1=C) in P2/c, COD 2008111", "rev-vdW-DF2": 80.6, "r²SCAN-D4": 76.2, "r²SCAN+rVV10": 86.5, "PBE0-D4": 73.6}, {"member": "Fe(C10H12O)(CO)3 (C10H12O is CC(=O)C=CC1=CCCC=C1) in P2_1/c, COD 4072479", "rev-vdW-DF2": 117.5, "r²SCAN-D4": 110.3, "r²SCAN+rVV10": 126.9, "PBE0-D4": 102.8}, {"member": "Fe(C10H14O2)(CO)3 (C10H14O2 is CC(=O)OC1=CC(C)(C)CC=C1) in P-1, COD 7020143", "rev-vdW-DF2": 107.8, "r²SCAN-D4": 99.1, "r²SCAN+rVV10": 115.7, "PBE0-D4": 91.9}, {"member": "Fe(C10H14O2)(CO)3 (C10H14O2 is CC(=O)OC1=CCC(C)(C)C=C1) in P2_1/c, COD 7020140", "rev-vdW-DF2": 106.2, "r²SCAN-D4": 98.2, "r²SCAN+rVV10": 115.0, "PBE0-D4": 91.0}, {"member": "Fe(C10H14O2)(CO)3 (C10H14O2 is CCCC(=O)OC1=CC=CCC1) in P2_1/c, COD 4080911", "rev-vdW-DF2": 111.6, "r²SCAN-D4": 101.3, "r²SCAN+rVV10": 118.7, "PBE0-D4": 92.6}, {"member": "Fe(C8H10O4)(CO)3 (C8H10O4 is C=C(C(=C)C(=O)OC)C(=O)OC) in P2_1/c, COD 2009302", "rev-vdW-DF2": 113.8, "r²SCAN-D4": 107.2, "r²SCAN+rVV10": 122.9, "PBE0-D4": 101.3}, {"member": "Fe(C11H16O2)(CO)3 (C11H16O2 is CC(C)(C)C(=O)OC1=CC=CCC1) in P2_1/c, COD 7020142", "rev-vdW-DF2": 112.3, "r²SCAN-D4": 102.3, "r²SCAN+rVV10": 119.8, "PBE0-D4": 93.8}, {"member": "Fe(C12H16O4)(CO)3 (C12H16O4 is CC(=O)OC1=CC(C)(C)CC(OC(C)=O)=C1) in P2_1/c, COD 2232439", "rev-vdW-DF2": 121.8, "r²SCAN-D4": 113.5, "r²SCAN+rVV10": 131.9, "PBE0-D4": 105.7}], "agreement": {"margin": 2.0, "all methods": {"on_each_member's_sign": {"agree": 9, "disagree": 0}, "on_each_pair's_order": {"agree": 29, "disagree": 0, "too_close_to_tell": 7}}, "r²SCAN-D4 against rev-vdW-DF2": {"on_each_member's_sign": {"agree": 9, "disagree": 0}, "on_each_pair's_order": {"agree": 33, "disagree": 0, "too_close_to_tell": 3}, "mean_difference": -7.5, "mean_absolute_difference_as_percent_of_the_mean_size": 7.1, "mean_absolute_difference_in_changes_between_members_as_percent_of_their_mean_size": 14.5}, "r²SCAN+rVV10 against rev-vdW-DF2": {"on_each_member's_sign": {"agree": 9, "disagree": 0}, "on_each_pair's_order": {"agree": 33, "disagree": 0, "too_close_to_tell": 3}, "mean_difference": 8.02, "mean_absolute_difference_as_percent_of_the_mean_size": 7.6, "mean_absolute_difference_in_changes_between_members_as_percent_of_their_mean_size": 9.5}, "PBE0-D4 against rev-vdW-DF2": {"on_each_member's_sign": {"agree": 9, "disagree": 0}, "on_each_pair's_order": {"agree": 29, "disagree": 0, "too_close_to_tell": 7}, "mean_difference": -14.2, "mean_absolute_difference_as_percent_of_the_mean_size": 13.5, "mean_absolute_difference_in_changes_between_members_as_percent_of_their_mean_size": 26.0}}}, {"quantity": "the temperature at which the crystal's vapour pressure is 133 Pa, in K", "methods_and_checks": ["Plane-wave PAW DFT in VASP 6.6.1, at 520 eV, without spin–orbit coupling. rev-vdW-DF2 relaxed the crystal, with its cell and in its starting symmetry unless a mode at Γ proved clearly unstable, and the free molecule. r²SCAN-D4, r²SCAN+rVV10 and, in all but the dearest crystals, PBE0-D4 are single points on those structures. The compound is taken to stay this crystal and to evaporate whole: melting, other crystal forms, the loss of a ligand and decomposition weren't calculated, so a value doesn't show that it can be sublimed. Every method shares rev-vdW-DF2's harmonic vibrations. The crystal has no thermal expansion or disorder, which overstates the entropy of sublimation and the pressure. The gas is ideal, with one conformer and any mirror image. Above its melting point the real pressure is the liquid's, which is lower. In a check against measurements, rev-vdW-DF2 met our marks for enthalpies and temperatures, but missed our mark for changes between like compounds. They're mostly halides, carbonyls, cyclopentadienyls and β-diketonates, with no amide or alkoxide. Some vibrations, single points and gases' shapes were redone after its first scores. On 69 measured crystals the enthalpy's mean error was 13% in rev-vdW-DF2, 13% in r²SCAN-D4, 19% in r²SCAN+rVV10 and 11% in PBE0-D4, with biases of +8%, +3%, +17% and +3%. Part of that is the measurements', as two of one compound differ by 13% on average, in the 39 that have several. In rev-vdW-DF2 the change between 92 like pairs was off by 14 kJ/mol (81% of its mean size), with the right sign in 40 of the 53 changes of 10 kJ/mol or more. On 29, the kelvins at which a measured pressure is reached were off by 8%, 12%, 8% and 12%, in that order of methods, and the pressures by a mean 1.0, 1.6, 1.0 and 1.7 powers of ten. For the 16 metal-organics, hypothetical packings included, log10 of the calculated pressure over the measured one averaged +1.2, +1.9, +0.1 and +2.4, and 9 M(acac)3's entropies of sublimation were 12 to 20% too high, which r²SCAN+rVV10's high enthalpies offset. Hypothetical packings were off by 24% in 25 enthalpies and 15% in 6 temperatures, in rev-vdW-DF2. The worst temperature, ZrBr4's, was off by -44%."], "members": [{"member": "Fe(C4H6)(CO)3 (C4H6 is C=CC=C) in Pnma, COD 2227821", "rev-vdW-DF2": 275.0, "r²SCAN-D4": 259.0, "r²SCAN+rVV10": 301.0, "PBE0-D4": 239.0}, {"member": "Fe(C6H6O)(CO)3 (C6H6O is C=c1ccoc1=C) in P2/c, COD 2008111", "rev-vdW-DF2": 292.0, "r²SCAN-D4": 275.0, "r²SCAN+rVV10": 314.0, "PBE0-D4": 265.0}, {"member": "Fe(C10H12O)(CO)3 (C10H12O is CC(=O)C=CC1=CCCC=C1) in P2_1/c, COD 4072479", "rev-vdW-DF2": 388.0, "r²SCAN-D4": 363.0, "r²SCAN+rVV10": 421.0, "PBE0-D4": 336.0}, {"member": "Fe(C10H14O2)(CO)3 (C10H14O2 is CC(=O)OC1=CC(C)(C)CC=C1) in P-1, COD 7020143", "rev-vdW-DF2": 360.0, "r²SCAN-D4": 329.0, "r²SCAN+rVV10": 388.0, "PBE0-D4": 304.0}, {"member": "Fe(C10H14O2)(CO)3 (C10H14O2 is CCCC(=O)OC1=CC=CCC1) in P2_1/c, COD 4080911", "rev-vdW-DF2": 373.0, "r²SCAN-D4": 337.0, "r²SCAN+rVV10": 398.0, "PBE0-D4": 306.0}, {"member": "Fe(C8H10O4)(CO)3 (C8H10O4 is C=C(C(=C)C(=O)OC)C(=O)OC) in P2_1/c, COD 2009302", "rev-vdW-DF2": 369.0, "r²SCAN-D4": 346.0, "r²SCAN+rVV10": 400.0, "PBE0-D4": 326.0}, {"member": "Fe(C12H16O4)(CO)3 (C12H16O4 is CC(=O)OC1=CC(C)(C)CC(OC(C)=O)=C1) in P2_1/c, COD 2232439", "rev-vdW-DF2": 379.0, "r²SCAN-D4": 351.0, "r²SCAN+rVV10": 412.0, "PBE0-D4": 326.0}], "agreement": {"margin": 5.0, "all methods": {"on_each_member's_sign": {"agree": 7, "disagree": 0}, "on_each_pair's_order": {"agree": 18, "disagree": 0, "too_close_to_tell": 3}}, "r²SCAN-D4 against rev-vdW-DF2": {"on_each_member's_sign": {"agree": 7, "disagree": 0}, "on_each_pair's_order": {"agree": 19, "disagree": 0, "too_close_to_tell": 2}, "mean_difference": -25.1, "mean_absolute_difference_as_percent_of_the_mean_size": 7.2, "mean_absolute_difference_in_changes_between_members_as_percent_of_their_mean_size": 17.7}, "r²SCAN+rVV10 against rev-vdW-DF2": {"on_each_member's_sign": {"agree": 7, "disagree": 0}, "on_each_pair's_order": {"agree": 20, "disagree": 0, "too_close_to_tell": 1}, "mean_difference": 28.3, "mean_absolute_difference_as_percent_of_the_mean_size": 8.1, "mean_absolute_difference_in_changes_between_members_as_percent_of_their_mean_size": 10.3}, "PBE0-D4 against rev-vdW-DF2": {"on_each_member's_sign": {"agree": 7, "disagree": 0}, "on_each_pair's_order": {"agree": 18, "disagree": 0, "too_close_to_tell": 3}, "mean_difference": -47.7, "mean_absolute_difference_as_percent_of_the_mean_size": 13.7, "mean_absolute_difference_in_changes_between_members_as_percent_of_their_mean_size": 32.3}}}]}